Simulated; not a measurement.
{"formula": "C14H8N2O6U", "space_group": "P-1", "property": "infrared spectrum", "method": {"name": "r²SCAN+rVV10, from the harmonic vibrations at Γ and the Born charges, with the response to a field in r²SCAN", "program": "dft", "known_error": "In our tests of r²SCAN on 200 measured infrared and Raman lines of 41 crystals, half of the frequencies were within 1.6% and nine in ten within 7%, soft ones worst, but no intensity was compared with a measurement."}, "notes": ["By symmetry, the optical modes are 45Ag, seen in Raman spectra alone; and 45Au, seen in infrared spectra alone.", "Only a few kinds of bond are examined in naming a mode's motion, so it may also stretch others.", "The lines are at their harmonic, transverse frequencies. Stability away from Γ wasn't calculated. Intensities are areas, averaged over directions and for a mole of the formula as it's written. A relative one has the largest as 100, and is null where symmetry forbids the line. Only the main shares of the kinetic energy are given.", "In our test on UO₂F₂, two programs' U–O stretches differed by 5 to 7%.", "Harmonic stretches of bonds to H lie several per cent above the real ones.", "The values leave out spin–orbit coupling.", "The remaining notes are on the crystal's structure and ground state.", "The gap in r²SCAN+rVV10 is typically 20 to 30% too narrow, by our tests.", "With spin–orbit coupling a gap in r²SCAN+rVV10 is usually too narrow, so it needn't be nearer the real one than the gap without."], "caution": "Some of these results are doubtful; see the notes after them.", "values": {"infrared_active_lines": 45, "strongest_line_cm-1": 1393, "its_intensity_km_per_mol": 5780, "total_intensity_km_per_mol": 14291, "highest_polar_longitudinal_frequency_cm-1": 3207, "lines": [{"frequency_cm-1": 37, "symmetry": "Au", "relative_intensity": 0, "raman_active": false, "kinetic_energy": "C 45%, N 24%, U 21%"}, {"frequency_cm-1": 57, "symmetry": "Au", "relative_intensity": 0, "raman_active": false, "kinetic_energy": "C 43%, N 25%, U 16%", "motion": "bends C₁₄H₈O₄N₂ groups"}, {"frequency_cm-1": 75, "symmetry": "Ag", "relative_intensity": null, "raman_active": true, "kinetic_energy": "O 53%, C 44%", "motion": "turns C₁₄H₈O₄N₂ groups"}, {"frequency_cm-1": 93, "symmetry": "Ag", "relative_intensity": null, "raman_active": true, "kinetic_energy": "C 79%, O 16%"}, {"frequency_cm-1": 122, "symmetry": "Au", "relative_intensity": 0, "raman_active": false, "kinetic_energy": "C 36%, O 34%, U 20%"}, {"frequency_cm-1": 128, "symmetry": "Ag", "relative_intensity": null, "raman_active": true, "kinetic_energy": "O 89%", "motion": "bends C₁₄H₈O₄N₂ groups"}, {"frequency_cm-1": 132, "symmetry": "Au", "relative_intensity": 0, "raman_active": false, "kinetic_energy": "O 39%, C 36%, U 18%", "motion": "bends C₁₄H₈O₄N₂ groups"}, {"frequency_cm-1": 138, "symmetry": "Au", "relative_intensity": 0, "raman_active": false, "kinetic_energy": "C 40%, O 26%, U 25%"}, {"frequency_cm-1": 145, "symmetry": "Ag", "relative_intensity": null, "raman_active": true, "kinetic_energy": "C 70%, H 17%", "motion": "turns C₁₄H₈O₄N₂ groups"}, {"frequency_cm-1": 162, "symmetry": "Au", "relative_intensity": 0, "raman_active": false, "kinetic_energy": "C 45%, O 37%", "motion": "bends C₁₄H₈O₄N₂ groups"}, {"frequency_cm-1": 164, "symmetry": "Ag", "relative_intensity": null, "raman_active": true, "kinetic_energy": "C 51%, O 45%", "motion": "bends C₁₄H₈O₄N₂ groups"}, {"frequency_cm-1": 174, "symmetry": "Ag", "relative_intensity": null, "raman_active": true, "kinetic_energy": "C 36%, N 33%, O 25%", "motion": "bends C₁₄H₈O₄N₂ groups"}, {"frequency_cm-1": 188, "symmetry": "Ag", "relative_intensity": null, "raman_active": true, "kinetic_energy": "O 66%, N 19%"}, {"frequency_cm-1": 193, "symmetry": "Au", "relative_intensity": 0, "raman_active": false, "kinetic_energy": "C 46%, O 28%, N 19%", "motion": "bends C₁₄H₈O₄N₂ groups"}, {"frequency_cm-1": 211, "symmetry": "Ag", "relative_intensity": null, "raman_active": true, "kinetic_energy": "O 75%, C 17%"}, {"frequency_cm-1": 231, "symmetry": "Au", "relative_intensity": 2, "raman_active": false, "kinetic_energy": "O 85%"}, {"frequency_cm-1": 249, "symmetry": "Au", "relative_intensity": 4, "raman_active": false, "kinetic_energy": "O 77%, U 18%"}, {"frequency_cm-1": 255, "symmetry": "Ag", "relative_intensity": null, "raman_active": true, "kinetic_energy": "O 59%, C 35%", "motion": "bends C₁₄H₈O₄N₂ groups"}, {"frequency_cm-1": 267, "symmetry": "Au", "relative_intensity": 2, "raman_active": false, "kinetic_energy": "O 54%, C 25%", "motion": "bends C₁₄H₈O₄N₂ groups"}, {"frequency_cm-1": 279, "symmetry": "Au", "relative_intensity": 2, "raman_active": false, "kinetic_energy": "O 61%, C 26%", "motion": "bends C₁₄H₈O₄N₂ groups"}, {"frequency_cm-1": 309, "symmetry": "Ag", "relative_intensity": null, "raman_active": true, "kinetic_energy": "C 58%, O 24%", "motion": "bends C₁₄H₈O₄N₂ groups"}, {"frequency_cm-1": 314, "symmetry": "Ag", "relative_intensity": null, "raman_active": true, "kinetic_energy": "O 47%, C 42%", "motion": "bends C₁₄H₈O₄N₂ groups"}, {"frequency_cm-1": 343, "symmetry": "Ag", "relative_intensity": null, "raman_active": true, "kinetic_energy": "C 56%, O 28%", "motion": "bends C₁₄H₈O₄N₂ groups"}, {"frequency_cm-1": 360, "symmetry": "Au", "relative_intensity": 0, "raman_active": false, "kinetic_energy": "C 60%, N 23%", "motion": "bends C₁₄H₈O₄N₂ groups"}, {"frequency_cm-1": 406, "symmetry": "Au", "relative_intensity": 8, "raman_active": false, "kinetic_energy": "O 58%, C 25%", "motion": "bends C₁₄H₈O₄N₂ groups"}, {"frequency_cm-1": 423, "symmetry": "Au", "relative_intensity": 0, "raman_active": false, "kinetic_energy": "C 72%, H 27%", "motion": "bends C₁₄H₈O₄N₂ groups"}, {"frequency_cm-1": 426, "symmetry": "Ag", "relative_intensity": null, "raman_active": true, "kinetic_energy": "C 71%, H 27%", "motion": "bends C₁₄H₈O₄N₂ groups"}, {"frequency_cm-1": 485, "symmetry": "Ag", "relative_intensity": null, "raman_active": true, "kinetic_energy": "C 67%, H 23%", "motion": "bends C₁₄H₈O₄N₂ groups"}, {"frequency_cm-1": 499, "symmetry": "Ag", "relative_intensity": null, "raman_active": true, "kinetic_energy": "C 49%, O 44%", "motion": "bends C₁₄H₈O₄N₂ groups"}, {"frequency_cm-1": 519, "symmetry": "Au", "relative_intensity": 3, "raman_active": false, "kinetic_energy": "N 38%, C 35%, O 23%", "motion": "bends C₁₄H₈O₄N₂ groups"}, {"frequency_cm-1": 555, "symmetry": "Au", "relative_intensity": 0, "raman_active": false, "kinetic_energy": "C 58%, H 19%, N 18%", "motion": "bends C₁₄H₈O₄N₂ groups"}, {"frequency_cm-1": 576, "symmetry": "Ag", "relative_intensity": null, "raman_active": true, "kinetic_energy": "O 54%, C 37%", "motion": "bends C₁₄H₈O₄N₂ groups"}, {"frequency_cm-1": 586, "symmetry": "Au", "relative_intensity": 0, "raman_active": false, "kinetic_energy": "C 46%, O 31%", "motion": "bends C₁₄H₈O₄N₂ groups"}, {"frequency_cm-1": 632, "symmetry": "Au", "relative_intensity": 2, "raman_active": false, "kinetic_energy": "C 49%, O 27%, N 19%", "motion": "bends C₁₄H₈O₄N₂ groups"}, {"frequency_cm-1": 637, "symmetry": "Ag", "relative_intensity": null, "raman_active": true, "kinetic_energy": "C 93%", "motion": "bends C₁₄H₈O₄N₂ groups"}, {"frequency_cm-1": 650, "symmetry": "Au", "relative_intensity": 0, "raman_active": false, "kinetic_energy": "C 85%", "motion": "bends C₁₄H₈O₄N₂ groups"}, {"frequency_cm-1": 700, "symmetry": "Ag", "relative_intensity": null, "raman_active": true, "kinetic_energy": "C 72%", "motion": "bends C₁₄H₈O₄N₂ groups"}, {"frequency_cm-1": 716, "symmetry": "Ag", "relative_intensity": null, "raman_active": true, "kinetic_energy": "C 71%, O 16%", "motion": "bends C₁₄H₈O₄N₂ groups"}, {"frequency_cm-1": 721, "symmetry": "Au", "relative_intensity": 4, "raman_active": false, "kinetic_energy": "C 70%, H 22%", "motion": "bends C₁₄H₈O₄N₂ groups"}, {"frequency_cm-1": 785, "symmetry": "Ag", "relative_intensity": null, "raman_active": true, "kinetic_energy": "C 75%, H 18%", "motion": "bends C₁₄H₈O₄N₂ groups"}, {"frequency_cm-1": 800, "symmetry": "Au", "relative_intensity": 2, "raman_active": false, "kinetic_energy": "C 81%", "motion": "bends C₁₄H₈O₄N₂ groups"}, {"frequency_cm-1": 813, "symmetry": "Au", "relative_intensity": 3, "raman_active": false, "kinetic_energy": "C 44%, O 32%, N 18%", "motion": "bends C₁₄H₈O₄N₂ groups"}, {"frequency_cm-1": 842, "symmetry": "Ag", "relative_intensity": null, "raman_active": true, "kinetic_energy": "O 66%, C 28%"}, {"frequency_cm-1": 845, "symmetry": "Ag", "relative_intensity": null, "raman_active": true, "kinetic_energy": "H 74%, C 25%", "motion": "bends C₁₄H₈O₄N₂ groups"}, {"frequency_cm-1": 853, "symmetry": "Au", "relative_intensity": 0, "raman_active": false, "kinetic_energy": "H 79%, C 21%", "motion": "bends C₁₄H₈O₄N₂ groups"}, {"frequency_cm-1": 862, "symmetry": "Ag", "relative_intensity": null, "raman_active": true, "kinetic_energy": "O 75%, C 20%", "motion": "stretches U–O"}, {"frequency_cm-1": 868, "symmetry": "Au", "relative_intensity": 0, "raman_active": false, "kinetic_energy": "C 67%, O 18%", "motion": "stretches C–C symmetrically"}, {"frequency_cm-1": 887, "symmetry": "Ag", "relative_intensity": null, "raman_active": true, "kinetic_energy": "H 54%, C 43%", "motion": "bends C₁₄H₈O₄N₂ groups"}, {"frequency_cm-1": 895, "symmetry": "Au", "relative_intensity": 2, "raman_active": false, "kinetic_energy": "H 51%, C 46%", "motion": "bends C₁₄H₈O₄N₂ groups"}, {"frequency_cm-1": 930, "symmetry": "Au", "relative_intensity": 16, "raman_active": false, "kinetic_energy": "O 87%", "motion": "stretches U–O"}, {"frequency_cm-1": 941, "symmetry": "Ag", "relative_intensity": null, "raman_active": true, "kinetic_energy": "N 51%, C 40%"}, {"frequency_cm-1": 981, "symmetry": "Au", "relative_intensity": 0, "raman_active": false, "kinetic_energy": "H 73%, C 27%", "motion": "bends C₁₄H₈O₄N₂ groups"}, {"frequency_cm-1": 985, "symmetry": "Ag", "relative_intensity": null, "raman_active": true, "kinetic_energy": "H 74%, C 26%", "motion": "bends C₁₄H₈O₄N₂ groups"}, {"frequency_cm-1": 1017, "symmetry": "Ag", "relative_intensity": null, "raman_active": true, "kinetic_energy": "H 74%, C 26%", "motion": "bends C₁₄H₈O₄N₂ groups"}, {"frequency_cm-1": 1017, "symmetry": "Au", "relative_intensity": 0, "raman_active": false, "kinetic_energy": "H 72%, C 27%", "motion": "bends C₁₄H₈O₄N₂ groups"}, {"frequency_cm-1": 1023, "symmetry": "Au", "relative_intensity": 2, "raman_active": false, "kinetic_energy": "C 63%, H 37%", "motion": "bends C₁₄H₈O₄N₂ groups"}, {"frequency_cm-1": 1026, "symmetry": "Ag", "relative_intensity": null, "raman_active": true, "kinetic_energy": "C 66%, H 34%", "motion": "bends C₁₄H₈O₄N₂ groups"}, {"frequency_cm-1": 1120, "symmetry": "Au", "relative_intensity": 0, "raman_active": false, "kinetic_energy": "H 79%, C 20%", "motion": "bends C₁₄H₈O₄N₂ groups"}, {"frequency_cm-1": 1121, "symmetry": "Ag", "relative_intensity": null, "raman_active": true, "kinetic_energy": "H 73%, C 26%", "motion": "bends C₁₄H₈O₄N₂ groups"}, {"frequency_cm-1": 1148, "symmetry": "Ag", "relative_intensity": null, "raman_active": true, "kinetic_energy": "H 47%, C 36%, N 15%"}, {"frequency_cm-1": 1162, "symmetry": "Au", "relative_intensity": 0, "raman_active": false, "kinetic_energy": "H 75%, C 20%", "motion": "bends C₁₄H₈O₄N₂ groups"}, {"frequency_cm-1": 1176, "symmetry": "Au", "relative_intensity": 1, "raman_active": false, "kinetic_energy": "C 57%, H 22%, O 21%"}, {"frequency_cm-1": 1178, "symmetry": "Ag", "relative_intensity": null, "raman_active": true, "kinetic_energy": "C 60%, O 21%, H 18%", "motion": "stretches C–C"}, {"frequency_cm-1": 1206, "symmetry": "Ag", "relative_intensity": null, "raman_active": true, "kinetic_energy": "H 50%, C 42%"}, {"frequency_cm-1": 1258, "symmetry": "Au", "relative_intensity": 5, "raman_active": false, "kinetic_energy": "C 63%, N 19%, H 18%"}, {"frequency_cm-1": 1311, "symmetry": "Au", "relative_intensity": 0, "raman_active": false, "kinetic_energy": "H 75%, C 24%", "motion": "bends C₁₄H₈O₄N₂ groups"}, {"frequency_cm-1": 1320, "symmetry": "Ag", "relative_intensity": null, "raman_active": true, "kinetic_energy": "H 74%, C 23%", "motion": "bends C₁₄H₈O₄N₂ groups"}, {"frequency_cm-1": 1375, "symmetry": "Au", "relative_intensity": 11, "raman_active": false, "kinetic_energy": "C 92%", "motion": "stretches C–C antisymmetrically"}, {"frequency_cm-1": 1380, "symmetry": "Ag", "relative_intensity": null, "raman_active": true, "kinetic_energy": "C 90%", "motion": "stretches C–C antisymmetrically"}, {"frequency_cm-1": 1393, "symmetry": "Au", "relative_intensity": 100, "raman_active": false, "kinetic_energy": "C 73%, O 25%", "motion": "stretches C–O symmetrically"}, {"frequency_cm-1": 1422, "symmetry": "Ag", "relative_intensity": null, "raman_active": true, "kinetic_energy": "C 61%, N 18%, H 17%", "motion": "stretches C–C"}, {"frequency_cm-1": 1428, "symmetry": "Au", "relative_intensity": 3, "raman_active": false, "kinetic_energy": "C 76%, H 21%", "motion": "stretches C–C"}, {"frequency_cm-1": 1444, "symmetry": "Ag", "relative_intensity": null, "raman_active": true, "kinetic_energy": "C 65%, O 27%", "motion": "stretches C–O symmetrically"}, {"frequency_cm-1": 1458, "symmetry": "Ag", "relative_intensity": null, "raman_active": true, "kinetic_energy": "N 46%, C 37%"}, {"frequency_cm-1": 1490, "symmetry": "Au", "relative_intensity": 63, "raman_active": false, "kinetic_energy": "C 75%, O 22%", "motion": "stretches C–O antisymmetrically"}, {"frequency_cm-1": 1491, "symmetry": "Ag", "relative_intensity": null, "raman_active": true, "kinetic_energy": "C 72%, O 17%", "motion": "stretches C–O antisymmetrically"}, {"frequency_cm-1": 1513, "symmetry": "Au", "relative_intensity": 3, "raman_active": false, "kinetic_energy": "C 65%, H 34%", "motion": "stretches C–C"}, {"frequency_cm-1": 1523, "symmetry": "Ag", "relative_intensity": null, "raman_active": true, "kinetic_energy": "C 54%, H 28%, N 18%"}, {"frequency_cm-1": 1595, "symmetry": "Au", "relative_intensity": 2, "raman_active": false, "kinetic_energy": "C 93%", "motion": "stretches C–C"}, {"frequency_cm-1": 1601, "symmetry": "Ag", "relative_intensity": null, "raman_active": true, "kinetic_energy": "C 92%", "motion": "stretches C–C"}, {"frequency_cm-1": 1630, "symmetry": "Au", "relative_intensity": 2, "raman_active": false, "kinetic_energy": "C 91%", "motion": "stretches C–C antisymmetrically"}, {"frequency_cm-1": 1634, "symmetry": "Ag", "relative_intensity": null, "raman_active": true, "kinetic_energy": "C 85%", "motion": "stretches C–C antisymmetrically"}, {"frequency_cm-1": 3175, "symmetry": "Au", "relative_intensity": 0, "raman_active": false, "kinetic_energy": "H 92%", "motion": "stretches C–H"}, {"frequency_cm-1": 3177, "symmetry": "Ag", "relative_intensity": null, "raman_active": true, "kinetic_energy": "H 92%", "motion": "stretches C–H"}, {"frequency_cm-1": 3187, "symmetry": "Ag", "relative_intensity": null, "raman_active": true, "kinetic_energy": "H 91%", "motion": "stretches C–H"}, {"frequency_cm-1": 3190, "symmetry": "Au", "relative_intensity": 0, "raman_active": false, "kinetic_energy": "H 91%", "motion": "stretches C–H"}, {"frequency_cm-1": 3191, "symmetry": "Au", "relative_intensity": 0, "raman_active": false, "kinetic_energy": "H 92%", "motion": "stretches C–H"}, {"frequency_cm-1": 3191, "symmetry": "Ag", "relative_intensity": null, "raman_active": true, "kinetic_energy": "H 92%", "motion": "stretches C–H"}, {"frequency_cm-1": 3207, "symmetry": "Ag", "relative_intensity": null, "raman_active": true, "kinetic_energy": "H 92%", "motion": "stretches C–H"}, {"frequency_cm-1": 3207, "symmetry": "Au", "relative_intensity": 0, "raman_active": false, "kinetic_energy": "H 92%", "motion": "stretches C–H"}]}, "structure": {"cell": {"a": 5.005, "b": 5.54, "c": 12.933, "alpha": 96.21, "beta": 92.63, "gamma": 109.87}, "sites": [["N", "2i", 0.4147, 0.061, 0.4974], ["H", "2i", 0.1331, 0.3634, 0.5091], ["H", "2i", 0.1017, 0.658, 0.667], ["H", "2i", 0.3228, 0.9122, 0.3089], ["H", "2i", 0.3534, 0.623, 0.153], ["U", "1a", 0, 0, 0], ["C", "2i", 0.2265, 0.5328, 0.671], ["C", "2i", 0.2431, 0.3708, 0.5842], ["C", "2i", 0.3618, 0.7075, 0.8594], ["C", "2i", 0.3751, 0.5363, 0.7655], ["C", "2i", 0.408, 0.2128, 0.5911], ["C", "2i", 0.4469, 0.7867, 0.3135], ["C", "2i", 0.4635, 0.6247, 0.2271], ["O", "2i", 0.0208, 0.764, 0.0796], ["O", "2i", 0.1716, 0.8099, 0.8603], ["O", "2i", 0.4555, 0.2528, 0.0632]], "relaxed_in": "r²SCAN+rVV10", "starting_structure": "a measured one from the Crystallography Open Database"}, "ground_state": {"method": "r²SCAN+rVV10", "program": "dft", "energy_above_hull_meV_per_atom": 260, "magnetic_order": "none"}, "notes_on_the_results": {"notes": ["The Born charges, as means over directions and each element's atoms, are 0.03 for N, 0.11 for H, 5.82 for U, 0.31 for C and −1.84 for O. A line's dipole needn't follow from the mean Born charges, since their principal values run from −0.25 to 0.53 for N, from −1.83 to 4.95 for C and from −4.50 to −0.52 for O.", "The lowest vibration at Γ, at 37 cm⁻¹, is too near zero to tell whether the crystal would distort.", "The remaining notes are on the crystal's structure and ground state.", "Its volume ends 6% smaller than in the measured structure from which it began. The calculation leaves out thermal and zero-point expansion."]}, "run_times": {"this_property": ["r²SCAN+rVV10 finite-difference Γ-point phonons with their ground state (31 atoms, 72 k-points): 45 min on 16 vCPUs (AMD EPYC).", "r²SCAN DFPT permittivity and Born charges with their ground state (31 atoms, 72 k-points, 896-point k-mesh for the field's response in a reduced basis): 17 min on 16 vCPUs (AMD EPYC).", "Together these used 17 vCPU-hours."]}}